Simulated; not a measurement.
{"subject": "A step of wet etching: the Ti–N bond of Ti(OH)₃–NH₂, attacked in water by HF with H₃O⁺, with 3 further water molecules", "context": "The cluster is a free molecule that stands for one site of the oxidised surface of a nitride of Ti, with no lattice to hold it. A metal starts with at most four neighbours here, fewer than it has in many solids, and so may react far more easily than its film. Its levels include its uptake of water, which is taken to be fast, so they aren't like for like with a nonmetal's. It can take up only the case's own few waters, which it shares with any second metal, so it may still have too few. The etchant is met in acidified HF. Clusters and etchants are crossed systematically, so this needn't be a workable etch, and one step's rate isn't a film's etch rate.", "cluster_smiles": "[OH][Ti:1]([OH])([OH])[NH2:2]", "etchant_smiles": "[FH:3].[OH3+]", "numbered_atoms": "1 is the centre, 2 leaves it, and 3 or an atom like it attacks. Protons on N, O, S and halogens are free to move, so the names are of the starting forms.", "total_charge": 1, "method": {"search": "A learned potential (OrbMol-v2), with a correction for the solvent that we fitted to DFT, searched at random for the complexes, intermediates and saddles, with protons passing directly or by way of the other molecules. It kept only paths on which the named etchant breaks the named bond, though a water may bind the centre too, and which leave the cluster's other bonds whole. So an attack by another of the molecules, on another bond or on a capping group may be faster. Most of that search ran on a quicker network that we taught to copy the potential, which then refined the lowest. A second search tried more of the waters on each metal, and other ways of sharing them and their protons, at the minima and saddles of the likelier paths, and a third did so again at those that then seemed to decide the barrier. DFT converged those that seemed clearly lower, and ωB97M-V chose among them. B3LYP-D4 binds each of a metal's ligands about 10 kJ/mol more weakly than ωB97M-V. That, and its liking for H₃O⁺, were then allowed for in choosing those forms, the paths and the side wells. All structures are closed shells, so no path by way of radicals, or of the solid's own electrons and holes, was searched.", "structures_and_vibrations": "B3LYP-D4 in PySCF, in a C-PCM continuum of water with SMD's radii (but at least 2 Å for metals), then converged the lowest candidates, followed each saddle downhill to both its ends by relaxations in short steps, and gave the vibrations, by differences of its forces. Its basis is def2-SVP on H to F, and def2-TZVP on heavier atoms without the main groups' f functions, with diffuse functions on N, chalcogens and halogens. Every structure, vibration and energy here is from DFT or beyond. ", "energies": "Final energies are single points by PySCF, in the def2-TZVPD basis with density fitting, in SMD's continuum of water at 25 °C, with SMD18's radii for Br and I and at least 2 Å for each metal. Elements past Kr have def2's scalar-relativistic core potentials, and there is no other relativity, no spin–orbit coupling and no counterpoise correction. The second continuum is C-PCM, with 1.2 times the van der Waals radii (1.32 Å for H, and at least 2.4 Å for metals) and no surface tensions. The values in a vacuum are on the same structures. There most ions with two or more negative charges don't bind their last electrons, which only the basis holds in. CCSD(T) is a composite estimate of its basis limit in a vacuum, with ωB97M-V's solvation energy added: Hartree–Fock in quadruple zeta, MP2's correlation extrapolated from triple and quadruple zeta (both by PySCF), and Psi4's DLPNO-CCSD(T) less its local MP2 in triple zeta, with its normal cut-offs, but for a tight one on pairs and looser ones on triples. The bases are jun-cc-pV(n+d)Z for H, B to F and Al to Cl, cc-pwCVnZ for the d block, and aug-cc-pwCVnZ less its highest diffuse shell for the heavier p block, with core potentials from Cu on. The d block's outer cores and the heavier p block's d shells are correlated, and other cores are frozen. On 14 small reactions of ours, the local approximation was 0.014 eV (0.6% of their mean size) from canonical CCSD(T) on average, and at most 0.04 eV (3%), and bound every complex a little too weakly.", "charges_and_bond_orders": "Charges, Wiberg's bond orders (both in intrinsic atomic orbitals) and frontier levels are ωB97M-V's in SMD. Atoms are numbered by their lines in that point's own structure, and angles are in degrees.", "free_energies": "A free energy adds to each method's energy the zero-point and thermal terms of a rigid rotor and harmonic oscillator, with Grimme's free-rotor entropy for soft modes, at 1 mol/L. Each state is the lowest arrangement that was found for it, with no symmetry number or entropy of conformers, so values are for one bond. Changes of conformer and of hydrogen bonds, the moves of protons away from an intermediate's centre or within the reactants' and products' complexes, and a metal's uptake of water are all taken to be fast.", "barriers_and_rates": "The barrier is the largest rise in free energy along the path, from the separate reactants, their complex, or any intermediate that is reached before that rise's top. B3LYP-D4, with estimated thermal terms, judges which minima off the path are so reached. But where such a minimum seemed deep enough to raise the barrier, and its way in lay within about 30 kJ/mol of that top, ωB97M-V at 25 °C settles it for all methods. Every method's barrier is along the path that is lowest by ωB97M-V, which needn't be its own lowest. Rates are Eyring's, with no tunnelling or recrossing. The continuum is that of pure water at 25 °C at every temperature, which is a rough stand-in for a hot or concentrated bath, and its own entropy is counted in the energy. Bringing molecules together costs a gas's entropy here, so a barrier from the separate reactants probably grows too fast with temperature, by roughly 15 kJ/mol in 100 K, and these rates give no reliable activation energy."}, "known_errors": "These calculations missed their check against measurements, in every method. On 31 measured rates of molecules in water, ωB97M-V's barriers are 13 kJ/mol (17%) off on average, which is over a hundredfold in rate. It orders 49 of 53 clearly different pairs of molecules' rates rightly, but its differences are about as far off as the measured ones are large. Against 19 etch rates of Si, Ge and their compounds, each taken as one site's barrier, it's 27 kJ/mol (30%) off, and orders only 16 of 21 clear pairs rightly, so it doesn't predict selectivities. Its 22 activation energies are 30 kJ/mol (51%) too low on average. No molecule tested an oxidation, fluoride's attack on Si, or any bond of Si or Ge but Si–O, and nothing tested HfO₂, ZrO₂, a low-k film or any III–V compound but AlN. For metals, ωB97M-V's barriers are 15 kJ/mol (29%) too low on average for eight exchanges on dissolved Al and Ga. Against nine etch rates of metals' oxides they are 44 (54%) too low, and order only 8 of 14 clear pairs rightly. In our own tests, three new searches in place of the one, with an earlier and less thorough way of following them up, moved 102 barriers by 4 kJ/mol (6%) on average, 13 of them by over 10, and by at most 26. Converging and vibrating the structures again in a triple-zeta basis on every atom moved 21 smaller cases' barriers by 1.2 kJ/mol (1.4%) on average, and by at most 4. The forces leave out the grid's response. Adding it, on a finer grid, moved 34 structures' free energies by 0.3 kJ/mol on average (0.4% of a typical barrier), and by at most 3.", "separate_reactants": {"about": "The zero of every level is the cluster alone at 1 mol/L, and the etchant together with its waters at 1 mol/L, each in the continuum. That leaves out the coming together of HF and H₃O⁺ from a dilute bath, whose free energy is +21 kJ/mol by ωB97M-V at 1 mol/L, from three waters round each. The cluster's form has NH₃(Ti) and O(Ti) in place of the named form's NH₂(Ti) and OH(Ti), since none was found that is clearly lower by ωB97M-V. Its metal has taken up no more water there, so the other levels include any that it then binds.", "cluster": {"centre": "Ti2", "centre's_charge": 1.43, "centre's_neighbours": [{"atoms": "Ti2–N1", "group": "NH₃, which leaves", "length_ang": 2.144, "bond_order": 0.42, "charge": -0.8, "hydrogen_bonds_accepted": 0}, {"atoms": "Ti2–O3", "group": "OH", "length_ang": 1.855, "bond_order": 0.87, "charge": -0.86, "hydrogen_bonds_accepted": 0, "angle_from_the_leaving_atom": 107}, {"atoms": "Ti2–O4", "group": "O", "length_ang": 1.659, "bond_order": 1.81, "charge": -0.78, "hydrogen_bonds_accepted": 0, "angle_from_the_leaving_atom": 105}, {"atoms": "Ti2–O5", "group": "OH", "length_ang": 1.855, "bond_order": 0.87, "charge": -0.86, "hydrogen_bonds_accepted": 0, "angle_from_the_leaving_atom": 107}], "highest_filled_eV": -11.092, "lowest_empty_eV": 0.663}, "etchant_with_its_waters": {"molecules": "HF + H₃O⁺ + 3 H₂O", "highest_filled_eV": -12.274, "imaginary_modes_counted_as_real_per_cm": ["30i"]}}, "mechanism": "binding first: the metal takes a new group, beside its waters or in place of one, and the bond breaks afterwards", "lowest_path_found": [{"point": "the reactants' complex", "molecules": "TiH₁₁NO₅²⁺ + F⁻ + 2 H₂O", "free_energy_at_25_C_kJ_per_mol": {"ωB97M-V": -60.6, "PBE0-D3(BJ)": -44.0, "r²SCAN-D4": -48.5, "LC-ωPBE-D3(BJ)": -56.6, "ωB97M-V in C-PCM": -71.8}, "energy_without_thermal_terms_by_ωB97M-V_kJ_per_mol": -132.7, "centre": "Ti2", "centre's_charge": 1.43, "centre's_neighbours": [{"atoms": "Ti2–N5", "group": "NH₃, which leaves", "length_ang": 2.182, "bond_order": 0.4, "charge": -0.78, "hydrogen_bonds_accepted": 0}, {"atoms": "Ti2–O1", "group": "O", "length_ang": 1.626, "bond_order": 2.06, "charge": -0.59, "hydrogen_bonds_accepted": 0, "angle_from_the_leaving_atom": 98}, {"atoms": "Ti2–O3", "group": "OH₂", "length_ang": 2.058, "bond_order": 0.42, "charge": -0.71, "hydrogen_bonds_accepted": 0, "angle_from_the_leaving_atom": 85}, {"atoms": "Ti2–O4", "group": "OH₂", "length_ang": 2.477, "bond_order": 0.14, "charge": -0.8, "hydrogen_bonds_accepted": 0, "angle_from_the_leaving_atom": 80}, {"atoms": "Ti2–O9", "group": "OH₂", "length_ang": 2.063, "bond_order": 0.42, "charge": -0.69, "hydrogen_bonds_accepted": 0, "angle_from_the_leaving_atom": 86}, {"atoms": "Ti2–O10", "group": "OH₂", "length_ang": 2.049, "bond_order": 0.45, "charge": -0.71, "hydrogen_bonds_accepted": 0, "angle_from_the_leaving_atom": 160}]}, {"point": "saddle 1", "what": "Between the two ends of its descents, Ti2–F6 forms, H13 moves from O10 to O4 and H25 moves from F6 to O10.", "unstable_mode_per_cm": "262i", "that_mode_mostly_changes": ["O4–H13", "F6–H25", "O10–H13"], "free_energy_at_25_C_kJ_per_mol": {"ωB97M-V": -39.6, "PBE0-D3(BJ)": -26.6, "r²SCAN-D4": -35.8, "LC-ωPBE-D3(BJ)": -35.6, "ωB97M-V in C-PCM": -53.5}, "energy_without_thermal_terms_by_ωB97M-V_kJ_per_mol": -99.4, "centre": "Ti2", "centre's_charge": 1.41, "centre's_neighbours": [{"atoms": "Ti2–N5", "group": "NH₃, which leaves", "length_ang": 2.174, "bond_order": 0.4, "charge": -0.78, "hydrogen_bonds_accepted": 0}, {"atoms": "Ti2–O1", "group": "O", "length_ang": 1.633, "bond_order": 2.0, "charge": -0.63, "hydrogen_bonds_accepted": 0, "angle_from_the_leaving_atom": 98}, {"atoms": "Ti2–O3", "group": "OH₂", "length_ang": 2.108, "bond_order": 0.35, "charge": -0.71, "hydrogen_bonds_accepted": 0, "angle_from_the_leaving_atom": 158}, {"atoms": "Ti2–O4", "group": "OH", "length_ang": 1.929, "bond_order": 0.69, "charge": -0.77, "hydrogen_bonds_accepted": 1, "angle_from_the_leaving_atom": 92}, {"atoms": "Ti2–F6", "group": "F", "length_ang": 2.486, "bond_order": 0.12, "charge": -0.66, "hydrogen_bonds_accepted": 2, "angle_from_the_leaving_atom": 77}, {"atoms": "Ti2–O9", "group": "OH₂", "length_ang": 2.115, "bond_order": 0.36, "charge": -0.71, "hydrogen_bonds_accepted": 0, "angle_from_the_leaving_atom": 86}], "other_changing_bonds": [{"atoms": "O4–H13", "length_ang": 1.358, "bond_order": 0.3}, {"atoms": "F6–H25", "length_ang": 1.346, "bond_order": 0.24}, {"atoms": "O10–H13", "length_ang": 1.098, "bond_order": 0.53}, {"atoms": "O10–H25", "length_ang": 1.069, "bond_order": 0.58}]}, {"point": "intermediate 1", "what": "an intermediate with the bond whole, and a new group other than water on the metal", "molecules": "TiH₉NO₄F⁺ + 3 H₂O", "free_energy_at_25_C_kJ_per_mol": {"ωB97M-V": -98.0, "PBE0-D3(BJ)": -77.8, "r²SCAN-D4": -82.1, "LC-ωPBE-D3(BJ)": -90.8, "ωB97M-V in C-PCM": -114.0}, "energy_without_thermal_terms_by_ωB97M-V_kJ_per_mol": -168.4, "centre": "Ti2", "centre's_charge": 1.43, "centre's_neighbours": [{"atoms": "Ti2–N5", "group": "NH₃, which leaves", "length_ang": 2.187, "bond_order": 0.39, "charge": -0.79, "hydrogen_bonds_accepted": 0}, {"atoms": "Ti2–O1", "group": "O", "length_ang": 1.641, "bond_order": 1.96, "charge": -0.67, "hydrogen_bonds_accepted": 0, "angle_from_the_leaving_atom": 99}, {"atoms": "Ti2–O3", "group": "OH₂", "length_ang": 2.077, "bond_order": 0.4, "charge": -0.71, "hydrogen_bonds_accepted": 0, "angle_from_the_leaving_atom": 162}, {"atoms": "Ti2–O4", "group": "OH₂", "length_ang": 2.489, "bond_order": 0.14, "charge": -0.78, "hydrogen_bonds_accepted": 0, "angle_from_the_leaving_atom": 80}, {"atoms": "Ti2–F6", "group": "F", "length_ang": 1.853, "bond_order": 0.68, "charge": -0.57, "hydrogen_bonds_accepted": 0, "angle_from_the_leaving_atom": 88}, {"atoms": "Ti2–O9", "group": "OH₂", "length_ang": 2.113, "bond_order": 0.35, "charge": -0.73, "hydrogen_bonds_accepted": 0, "angle_from_the_leaving_atom": 84}]}, {"point": "saddle 2", "what": "Between the two ends of its descents, Ti2–N5 breaks and H12 moves from O4 to N5.", "unstable_mode_per_cm": "142i", "that_mode_mostly_changes": ["N5–H12", "Ti2–N5"], "free_energy_at_25_C_kJ_per_mol": {"ωB97M-V": -54.8, "PBE0-D3(BJ)": -37.9, "r²SCAN-D4": -42.2, "LC-ωPBE-D3(BJ)": -47.7, "ωB97M-V in C-PCM": -68.8}, "energy_without_thermal_terms_by_ωB97M-V_kJ_per_mol": -120.4, "centre": "Ti2", "centre's_charge": 1.46, "centre's_neighbours": [{"atoms": "Ti2–N5", "group": "NH₃, which leaves", "length_ang": 2.963, "bond_order": 0.06, "charge": -0.86, "hydrogen_bonds_accepted": 1}, {"atoms": "Ti2–O1", "group": "O", "length_ang": 1.633, "bond_order": 1.97, "charge": -0.65, "hydrogen_bonds_accepted": 0, "angle_from_the_leaving_atom": 167}, {"atoms": "Ti2–O3", "group": "OH₂", "length_ang": 2.103, "bond_order": 0.35, "charge": -0.71, "hydrogen_bonds_accepted": 0, "angle_from_the_leaving_atom": 85}, {"atoms": "Ti2–O4", "group": "OH₂", "length_ang": 2.031, "bond_order": 0.45, "charge": -0.7, "hydrogen_bonds_accepted": 0, "angle_from_the_leaving_atom": 65}, {"atoms": "Ti2–F6", "group": "F", "length_ang": 1.847, "bond_order": 0.69, "charge": -0.56, "hydrogen_bonds_accepted": 0, "angle_from_the_leaving_atom": 79}, {"atoms": "Ti2–O9", "group": "OH₂", "length_ang": 2.103, "bond_order": 0.35, "charge": -0.74, "hydrogen_bonds_accepted": 0, "angle_from_the_leaving_atom": 76}], "other_changing_bonds": [{"atoms": "N5–H12", "length_ang": 1.938, "bond_order": 0.08}]}, {"point": "the products' complex", "molecules": "TiH₇O₅F + NH₄⁺ + 2 H₂O", "free_energy_at_25_C_kJ_per_mol": {"ωB97M-V": -106.1, "PBE0-D3(BJ)": -90.3, "r²SCAN-D4": -104.8, "LC-ωPBE-D3(BJ)": -93.4, "ωB97M-V in C-PCM": -132.9}, "energy_without_thermal_terms_by_ωB97M-V_kJ_per_mol": -166.3, "centre": "Ti2", "centre's_charge": 1.54, "centre's_neighbours": [{"atoms": "Ti2–N5", "group": "NH₄, which leaves", "length_ang": 4.071, "bond_order": 0, "charge": -0.61, "hydrogen_bonds_accepted": 0}, {"atoms": "Ti2–O1", "group": "OH", "length_ang": 1.833, "bond_order": 0.99, "charge": -0.78, "hydrogen_bonds_accepted": 0}, {"atoms": "Ti2–O3", "group": "OH", "length_ang": 1.859, "bond_order": 0.88, "charge": -0.77, "hydrogen_bonds_accepted": 1}, {"atoms": "Ti2–O4", "group": "OH", "length_ang": 1.874, "bond_order": 0.82, "charge": -0.8, "hydrogen_bonds_accepted": 1}, {"atoms": "Ti2–F6", "group": "F", "length_ang": 1.854, "bond_order": 0.68, "charge": -0.56, "hydrogen_bonds_accepted": 0}, {"atoms": "Ti2–O8", "group": "OH₂", "length_ang": 2.39, "bond_order": 0.19, "charge": -0.74, "hydrogen_bonds_accepted": 0}, {"atoms": "Ti2–O9", "group": "OH₂", "length_ang": 2.23, "bond_order": 0.27, "charge": -0.74, "hydrogen_bonds_accepted": 0}]}], "barrier": {"at_25_C_kJ_per_mol": {"ωB97M-V": 43.3, "PBE0-D3(BJ)": 39.9, "r²SCAN-D4": 39.9, "LC-ωPBE-D3(BJ)": 43.1, "ωB97M-V in C-PCM": 45.1}, "range_over_the_methods_kJ_per_mol": 5.2, "that_range_as_percent_of_ωB97M-V's_barrier": 12, "by_ωB97M-V_it_runs": "from intermediate 1 to saddle 2", "its_parts_by_ωB97M-V_kJ_per_mol": {"energy_in_a_vacuum": 54.8, "the_continuum": -6.7, "zero_point_energy": -5.2, "thermal_enthalpy": -1.1, "minus_T_times_entropy": 1.5}, "the_same_rise_by_the_structures'_B3LYP-D4_kJ_per_mol": 41.1}, "rates": [{"celsius": 25, "barrier_by_ωB97M-V_kJ_per_mol": 43.3, "log10_of_the_rate_per_second_with_1_mol_per_L_of_etchant_with_its_parts_together": {"ωB97M-V": 5.2, "PBE0-D3(BJ)": 5.8, "r²SCAN-D4": 5.8, "LC-ωPBE-D3(BJ)": 5.2, "ωB97M-V in C-PCM": 4.9}}, {"celsius": 80, "barrier_by_ωB97M-V_kJ_per_mol": 43.7, "log10_of_the_rate_per_second_with_1_mol_per_L_of_etchant_with_its_parts_together": {"ωB97M-V": 6.4, "PBE0-D3(BJ)": 6.9, "r²SCAN-D4": 6.9, "LC-ωPBE-D3(BJ)": 6.4, "ωB97M-V in C-PCM": 6.1}}], "another_path": {"mechanism": "binding first: the metal takes a new group, beside its waters or in place of one, and the bond breaks afterwards", "points": ["the reactants' complex", {"point": "saddle 3", "what": "Between the two ends of its descents, Ti2–F6 forms.", "unstable_mode_per_cm": "63i", "that_mode_mostly_changes": ["Ti2–F6"], "free_energy_at_25_C_kJ_per_mol": {"ωB97M-V": -38.4, "PBE0-D3(BJ)": -26.3, "r²SCAN-D4": -32.3, "LC-ωPBE-D3(BJ)": -32.8, "ωB97M-V in C-PCM": -54.3}, "energy_without_thermal_terms_by_ωB97M-V_kJ_per_mol": -103.4, "centre": "Ti2", "centre's_charge": 1.4, "centre's_neighbours": [{"atoms": "Ti2–N5", "group": "NH₃, which leaves", "length_ang": 2.166, "bond_order": 0.4, "charge": -0.79, "hydrogen_bonds_accepted": 0}, {"atoms": "Ti2–O1", "group": "O", "length_ang": 1.634, "bond_order": 1.99, "charge": -0.65, "hydrogen_bonds_accepted": 0, "angle_from_the_leaving_atom": 101}, {"atoms": "Ti2–O3", "group": "OH₂", "length_ang": 2.092, "bond_order": 0.36, "charge": -0.72, "hydrogen_bonds_accepted": 0, "angle_from_the_leaving_atom": 152}, {"atoms": "Ti2–O4", "group": "OH", "length_ang": 1.89, "bond_order": 0.8, "charge": -0.81, "hydrogen_bonds_accepted": 1, "angle_from_the_leaving_atom": 92}, {"atoms": "Ti2–F6", "group": "FH", "length_ang": 2.792, "bond_order": 0.06, "charge": -0.57, "hydrogen_bonds_accepted": 1, "angle_from_the_leaving_atom": 72}, {"atoms": "Ti2–O9", "group": "OH₂", "length_ang": 2.115, "bond_order": 0.34, "charge": -0.71, "hydrogen_bonds_accepted": 0, "angle_from_the_leaving_atom": 83}]}, {"point": "intermediate 2", "what": "an intermediate with the bond whole, and a new group other than water on the metal", "molecules": "TiH₉NO₄F⁺ + 3 H₂O", "free_energy_at_25_C_kJ_per_mol": {"ωB97M-V": -44.4, "PBE0-D3(BJ)": -28.3, "r²SCAN-D4": -34.3, "LC-ωPBE-D3(BJ)": -36.5, "ωB97M-V in C-PCM": -55.2}, "energy_without_thermal_terms_by_ωB97M-V_kJ_per_mol": -110.0, "centre": "Ti2", "centre's_charge": 1.39, "centre's_neighbours": [{"atoms": "Ti2–N5", "group": "NH₃, which leaves", "length_ang": 2.182, "bond_order": 0.4, "charge": -0.78, "hydrogen_bonds_accepted": 0}, {"atoms": "Ti2–O1", "group": "O", "length_ang": 1.643, "bond_order": 1.94, "charge": -0.69, "hydrogen_bonds_accepted": 0, "angle_from_the_leaving_atom": 98}, {"atoms": "Ti2–O3", "group": "OH₂", "length_ang": 2.119, "bond_order": 0.34, "charge": -0.71, "hydrogen_bonds_accepted": 0, "angle_from_the_leaving_atom": 155}, {"atoms": "Ti2–O4", "group": "OH", "length_ang": 1.863, "bond_order": 0.9, "charge": -0.83, "hydrogen_bonds_accepted": 0, "angle_from_the_leaving_atom": 94}, {"atoms": "Ti2–F6", "group": "FH", "length_ang": 2.518, "bond_order": 0.1, "charge": -0.56, "hydrogen_bonds_accepted": 0, "angle_from_the_leaving_atom": 77}, {"atoms": "Ti2–O9", "group": "OH₂", "length_ang": 2.155, "bond_order": 0.31, "charge": -0.73, "hydrogen_bonds_accepted": 0, "angle_from_the_leaving_atom": 83}]}, {"point": "saddle 4", "what": "Between the two ends of its descents, H13 moves from O10 to O4 and H25 moves from F6 to O10.", "unstable_mode_per_cm": "162i", "that_mode_mostly_changes": ["F6–H25", "O10–H25", "O4–H13", "Ti2–F6"], "free_energy_at_25_C_kJ_per_mol": {"ωB97M-V": -46.4, "PBE0-D3(BJ)": -30.7, "r²SCAN-D4": -40.1, "LC-ωPBE-D3(BJ)": -40.1, "ωB97M-V in C-PCM": -64.0}, "energy_without_thermal_terms_by_ωB97M-V_kJ_per_mol": -108.7, "note": "By ωB97M-V, with the thermal terms, it lies under a neighbouring minimum, and so is no barrier from that side.", "centre": "Ti2", "centre's_charge": 1.4, "centre's_neighbours": [{"atoms": "Ti2–N5", "group": "NH₃, which leaves", "length_ang": 2.185, "bond_order": 0.39, "charge": -0.78, "hydrogen_bonds_accepted": 0}, {"atoms": "Ti2–O1", "group": "O", "length_ang": 1.643, "bond_order": 1.96, "charge": -0.67, "hydrogen_bonds_accepted": 0, "angle_from_the_leaving_atom": 98}, {"atoms": "Ti2–O3", "group": "OH₂", "length_ang": 2.11, "bond_order": 0.36, "charge": -0.7, "hydrogen_bonds_accepted": 0, "angle_from_the_leaving_atom": 162}, {"atoms": "Ti2–O4", "group": "OH", "length_ang": 1.914, "bond_order": 0.74, "charge": -0.81, "hydrogen_bonds_accepted": 1, "angle_from_the_leaving_atom": 90}, {"atoms": "Ti2–F6", "group": "F", "length_ang": 2.272, "bond_order": 0.18, "charge": -0.61, "hydrogen_bonds_accepted": 1, "angle_from_the_leaving_atom": 83}, {"atoms": "Ti2–O9", "group": "OH₂", "length_ang": 2.143, "bond_order": 0.33, "charge": -0.73, "hydrogen_bonds_accepted": 0, "angle_from_the_leaving_atom": 83}], "other_changing_bonds": [{"atoms": "O4–H13", "length_ang": 1.572, "bond_order": 0.17}, {"atoms": "F6–H25", "length_ang": 1.186, "bond_order": 0.36}, {"atoms": "O10–H13", "length_ang": 1.023, "bond_order": 0.66}, {"atoms": "O10–H25", "length_ang": 1.169, "bond_order": 0.46}]}, "intermediate 1", "saddle 2", "the products' complex"], "barrier_at_25_C_kJ_per_mol": {"ωB97M-V": 43.3, "PBE0-D3(BJ)": 39.9, "r²SCAN-D4": 39.9, "LC-ωPBE-D3(BJ)": 43.1, "ωB97M-V in C-PCM": 45.1}}, "net_reaction": {"about": "That bond's reaction with the neutral reagent, between separate molecules in the continuum with no explicit water, each at 1 mol/L but for water, which is pure. The form of [NH2][Ti]([OH])([OH])[OH] that is used has NH₃(Ti) and O(Ti) in place of the named form's NH₂(Ti) and OH(Ti), since none was found that is clearly lower by ωB97M-V. Against eight measured equilibria, ωB97M-V's net reactions are 28 kJ/mol (109%) too favourable for the four in which HF replaces a borate's OH, and 6 (47%) off on average for the rest. Against the NBS tables (Wagman et al., J. Phys. Chem. Ref. Data 11, Suppl. 2, 1982), ωB97M-V in SMD hydrates a lone HF 14 kJ/mol (43%) too weakly, and a water 4 kJ/mol (16%) too strongly, which by itself makes the side with HF too high.", "smiles": "F + [NH2][Ti]([OH])([OH])[OH] >> N + [OH][Ti]([OH])([OH])[F]", "free_energy_at_25_C_kJ_per_mol": {"ωB97M-V": -63.4, "PBE0-D3(BJ)": -61.6, "r²SCAN-D4": -68.9, "LC-ωPBE-D3(BJ)": -60.3, "CCSD(T)": -25.2, "ωB97M-V in C-PCM": -71.4}, "energy_without_thermal_terms_by_ωB97M-V_kJ_per_mol": -48.6}, "starts_in_the_search": 9728, "series": ["M(OH)₃–NH₂, in which what changes is the element M", "Ti(OH)₃–NH₂ with each etchant"], "structures_ang": {"the separate cluster": ["N -1.482 -0.209 -0.173", "Ti 0.595 0.201 0.164", "O 1.328 -1.331 0.908", "O 0.614 1.493 1.204", "O 1.339 0.599 -1.489", "H -1.970 0.594 -0.584", "H -1.625 -1.001 -0.810", "H 1.581 -1.404 1.841", "H -1.974 -0.436 0.698", "H 1.593 1.494 -1.760"], "the reactants' complex": ["O -1.065 2.056 1.678", "Ti -0.431 0.906 0.720", "O 0.511 -0.252 2.138", "O 0.599 -0.805 -0.746", "N 1.534 1.804 0.409", "F -1.220 -2.645 -0.135", "O 0.224 0.598 -3.182", "O 0.292 -2.809 1.966", "O -0.941 1.719 -1.106", "O -1.968 -0.443 0.598", "H 0.021 -1.603 -0.688", "H 0.943 1.076 -3.625", "H 0.567 -0.513 -1.678", "H 2.035 1.931 1.293", "H 2.122 1.214 -0.187", "H 1.478 2.723 -0.037", "H 0.410 0.002 3.069", "H 0.471 -1.275 2.087", "H 1.125 -3.253 1.745", "H -0.352 0.275 -3.894", "H -0.278 -2.876 1.148", "H -1.146 2.663 -1.199", "H -0.534 1.389 -1.961", "H -1.744 -1.421 0.303", "H -2.650 -0.463 1.287"], "saddle 1": ["O -0.280 1.921 2.211", "Ti -0.099 0.916 0.936", "O -1.315 -0.726 1.455", "O 1.480 -0.101 1.376", "N 1.023 2.259 -0.354", "F 0.142 -0.382 -1.171", "O -1.893 0.493 -2.533", "O -0.461 -3.169 0.950", "O -1.805 1.561 -0.135", "O 1.831 -1.813 -0.295", "H 1.962 0.008 2.209", "H -1.633 1.068 -3.269", "H 1.854 -1.111 0.549", "H 1.933 2.510 0.044", "H 0.530 3.135 -0.547", "H 1.198 1.803 -1.254", "H -1.058 0.055 -2.228", "H -0.999 -1.662 1.266", "H -2.259 -0.687 1.232", "H -0.328 -3.693 1.756", "H 0.426 -3.073 0.560", "H -2.091 2.483 -0.049", "H -1.946 1.274 -1.088", "H 2.683 -1.804 -0.763", "H 1.106 -1.267 -0.860"], "intermediate 1": ["O 1.286 -1.465 1.389", "Ti 0.962 0.094 0.994", "O -1.108 -0.047 0.891", "O 0.509 2.343 0.028", "N 3.012 0.800 0.703", "F 0.939 1.006 2.606", "O -2.008 -2.501 0.266", "O -0.255 -2.341 -1.881", "O 1.013 -0.193 -1.099", "O -2.181 1.961 -0.556", "H -1.824 -3.165 0.950", "H 0.657 3.057 0.667", "H -0.438 2.410 -0.223", "H 3.556 0.742 1.569", "H 3.515 0.258 -0.003", "H 3.035 1.779 0.402", "H -2.954 -2.595 0.067", "H -1.607 0.633 0.369", "H -1.492 -0.940 0.681", "H 0.545 -1.021 -1.441", "H 0.322 -3.120 -1.919", "H -0.883 -2.516 -1.143", "H 0.738 0.550 -1.658", "H -2.900 2.497 -0.185", "H -2.441 1.778 -1.473"], "saddle 2": ["O 0.355 2.363 0.665", "Ti 0.961 0.847 0.704", "O 0.404 -0.011 2.542", "O 1.706 0.624 -1.172", "N 2.092 -1.823 0.096", "F 2.640 0.997 1.457", "O -2.145 0.945 -1.852", "O 0.228 1.127 -3.239", "O -0.688 -0.278 0.044", "O -2.030 -1.068 2.281", "H -2.559 1.772 -1.555", "H 1.942 -0.335 -1.136", "H 1.148 0.820 -2.000", "H 1.729 -2.001 1.037", "H 3.099 -2.000 0.146", "H 1.697 -2.558 -0.497", "H -2.864 0.425 -2.247", "H 0.666 0.437 3.363", "H -0.513 -0.372 2.665", "H 0.381 2.019 -3.590", "H -0.678 1.147 -2.851", "H -1.302 -0.644 0.725", "H -1.255 0.162 -0.647", "H -2.179 -1.999 2.514", "H -2.836 -0.597 2.547"], "the products' complex": ["O -1.551 1.256 -2.415", "Ti -1.376 0.336 -0.839", "O -0.618 1.681 0.196", "O 0.169 -0.654 -1.218", "N 2.664 0.167 -0.366", "F -3.166 0.503 -0.387", "O 0.857 -1.334 2.250", "O -2.358 -1.595 -1.847", "O -1.453 -0.985 0.955", "O 1.439 1.313 1.910", "H -0.831 1.308 -3.064", "H 1.743 -0.169 -0.753", "H 0.171 -1.616 -1.343", "H 2.467 0.684 0.515", "H 3.127 0.785 -1.040", "H 3.274 -0.634 -0.170", "H 0.751 -1.622 3.170", "H 0.642 1.551 1.369", "H -0.673 2.602 -0.106", "H -1.951 -1.853 -2.690", "H -3.296 -1.452 -2.051", "H -0.608 -1.153 1.461", "H -2.130 -0.756 1.610", "H 1.568 2.027 2.552", "H 1.139 -0.389 2.300"], "saddle 3": ["O -0.087 0.763 2.960", "Ti 0.026 0.046 1.496", "O 1.323 1.247 0.377", "O 1.395 -1.246 1.664", "N -1.522 -1.459 1.668", "F -0.221 -1.210 -0.986", "O -1.386 0.919 -2.167", "O 1.802 -2.392 -0.631", "O -1.482 1.133 0.487", "O 0.568 2.770 -1.615", "H 1.827 -1.409 2.515", "H -2.163 0.841 -2.742", "H -0.125 2.206 -2.027", "H -1.311 -2.154 2.390", "H -1.619 -1.965 0.782", "H -2.438 -1.061 1.891", "H -0.994 0.026 -2.097", "H 2.196 0.880 0.168", "H 1.049 1.841 -0.392", "H 1.875 -2.054 0.313", "H 2.556 -2.022 -1.118", "H -1.555 1.137 -0.508", "H -1.661 2.035 0.796", "H 1.254 2.879 -2.292", "H 0.693 -1.751 -0.932"], "intermediate 2": ["O 1.745 -1.479 -1.749", "Ti 1.505 -0.269 -0.663", "O -0.254 0.700 -1.339", "O 2.550 1.156 -1.256", "N 2.970 -0.919 0.817", "F 1.163 1.341 1.243", "O -1.077 1.958 1.822", "O -2.671 -0.448 -1.615", "O 0.125 -1.279 0.647", "O -2.321 -0.298 1.088", "H 0.192 1.625 1.482", "H -1.379 2.715 1.294", "H 3.091 1.057 -2.054", "H 2.776 -1.860 1.172", "H 3.920 -0.934 0.435", "H 2.981 -0.290 1.626", "H -1.650 1.190 1.557", "H -0.135 1.335 -2.062", "H -1.121 0.239 -1.494", "H -3.320 0.081 -2.106", "H -2.709 -1.336 -2.009", "H 0.017 -2.227 0.472", "H -0.783 -0.930 0.869", "H -2.953 -0.762 1.659", "H -2.662 -0.365 0.165"], "saddle 4": ["O 0.623 2.163 1.877", "Ti 0.626 0.930 0.791", "O -0.933 -0.208 1.643", "O 2.015 -0.227 1.417", "N 1.998 1.826 -0.655", "F 0.397 -0.649 -0.827", "O -2.725 0.235 -1.581", "O -2.421 -1.891 0.180", "O -0.853 1.762 -0.519", "O 2.022 -2.191 -0.161", "H 2.545 0.008 2.192", "H -2.530 -0.030 -2.493", "H 2.267 -1.541 0.590", "H 2.923 1.999 -0.253", "H 1.654 2.721 -1.014", "H 2.132 1.212 -1.463", "H -2.679 -0.594 -1.052", "H -1.478 -0.851 1.110", "H -1.537 0.242 2.254", "H -1.940 -2.674 -0.134", "H -3.217 -2.237 0.616", "H -1.551 1.180 -0.949", "H -1.311 2.550 -0.188", "H 2.780 -2.233 -0.770", "H 1.192 -1.503 -0.613"]}, "run_times": ["search by a learned potential (OrbMol-v2) plus a model of solvation (25 atoms): 890 s on 32 vCPUs (AMD EPYC).", "convergence of saddles, with the descents to their ends, by B3LYP-D4 in C-PCM water, in PySCF, 5 runs (25 atoms): 386 to 2,038 s each on 8 vCPUs (AMD EPYC, Intel Xeon).", "relaxation of the lowest candidates by B3LYP-D4 in C-PCM water, in PySCF, 5 runs (25 atoms): 311 to 874 s each on 8 vCPUs (AMD EPYC, Intel Xeon).", "search by a learned potential (OrbMol-v2) plus a model of solvation, 6 runs (10 to 25 atoms): 38 to 1,253 s each on 16 vCPUs (AMD EPYC, Intel Xeon).", "vibrations by B3LYP-D4 in C-PCM water, in PySCF, 8 runs (25 atoms): 638 to 896 s each on 16 vCPUs (AMD EPYC, Intel Xeon).", "def2-TZVPD single points in PySCF, in four functionals in SMD water, and in ωB97M-V also in C-PCM and a vacuum, 16 runs (2 to 25 atoms): 11 to 1,219 s each on 4 vCPUs (AMD EPYC, Intel Xeon).", "search by a learned potential (OrbMol-v2) plus a model of solvation, 4 runs (2 to 10 atoms): 11 to 238 s each on 4 vCPUs (AMD EPYC).", "relaxation of the lowest candidates by B3LYP-D4 in C-PCM water, in PySCF, 9 runs (2 to 15 atoms): 12 to 165 s each on 4 vCPUs (AMD EPYC, Intel Xeon).", "vibrations by B3LYP-D4 in C-PCM water, in PySCF, 5 runs (2 to 15 atoms): 7 to 311 s each on 4 vCPUs (AMD EPYC, Intel Xeon)."]}